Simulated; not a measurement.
{"formula": "AlGeP", "space_group": "P3m1", "property": "spin–orbit splittings at the band edges", "method": {"name": "r²SCAN with spin–orbit coupling", "program": "dft", "known_error": "In our tests on 11 semiconductors with no atom heavier than tellurium, r²SCAN's split-off energies were typically 5% under the measured ones (in Carrier and Wei, arXiv:cond-mat/0403409), while its gaps are usually too narrow, and its spin splittings have had only one test against measurement (Sakano et al., arXiv:1205.3005)."}, "notes": ["The bands, and so the gap, were made self-consistent with spin–orbit coupling, with no atom moved."], "values": {"r²SCAN_gap_without_the_coupling_eV": 1.0, "r²SCAN_gap_with_the_coupling_eV": 0.92, "valence_top_at": "Γ", "conduction_bottom_at": "M", "valence_spin_splitting_meV": 0, "valence_spin_splitting_coefficient_α_eV_Å": "under 0.05", "conduction_spin_splitting_meV": 0, "conduction_spin_splitting_coefficient_α_eV_Å": "under 0.05"}, "structure": {"cell": {"a": 3.92, "c": 9.641}, "sites": [["Al", "1a", 0, 0, 0], ["Al", "1b", "1/3", "2/3", 0.3268], ["Ge", "1a", 0, 0, 0.7411], ["Ge", "1c", "2/3", "1/3", 0.6521], ["P", "1b", "1/3", "2/3", 0.0816], ["P", "1c", "2/3", "1/3", 0.4067]], "relaxed_in": "r²SCAN", "starting_structure": "a calculated one from the Alexandria database"}, "ground_state": {"method": "r²SCAN", "program": "dft", "energy_above_hull_meV_per_atom": 63, "magnetic_order": "none"}, "notes_on_the_results": {"notes": ["Without the coupling, neither edge is a threefold level that lies clear of the other bands, so no split-off energy is given.", "Spins at the valence edge: the band's two branches lie within 1 meV of each other. Near Γ they have no splitting that is linear in k, or one with a coefficient under 0.05 eV Å.", "Spins at the conduction edge: the band's two branches lie within 1 meV of each other. Near M they have no splitting that is linear in k, or one with a coefficient under 0.05 eV Å.", "The remaining notes are on the crystal's structure and ground state.", "At its size, the gap in r²SCAN is typically 20 to 40% too narrow, by our tests, and can be under half the real one."]}, "run_times": {"this_property": ["r²SCAN+SOC single point with band energies (6 atoms, 72 k-points, with a search for the band edges over many further k-points): 10 s on 16 vCPUs (AMD EPYC)."]}}